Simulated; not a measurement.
{"material": "amorphous La₇₁Zr₂₉ oxynitride with 31% N", "family": "amorphous high-κ oxides", "design": {"base": "La", "second": "Zr", "second_percent": 29, "third": null, "third_percent": 0, "fourth": null, "fourth_percent": 0, "nitrogen": 31}, "nominal_atomic_percent": {"La": 29.29, "N": 18.21, "O": 40.54, "Zr": 11.96}, "method": "The learned potential PET-MAD-S 1.6 cooled 6 melts of about 100 atoms (starting temperature 4100 to 4500 K) at 91 to 290 K/ps, with its pressure corrected to DFT's, to 45% of their starting temperature, and then to 300 K in a few ps. r²SCAN+rVV10 then relaxed each glass's atoms and volume at 0 K. Springs kept the hot anions from pairing. So fast a quench leaves more disorder than a real glass has, and the composition may really crystallise or unmix. VASP then calculated the cells in r²SCAN+rVV10 at one k-point, without spin. A cell counts as relaxed if no force is over 0.15 eV/Å. A learned potential proposes how the ions follow a strain or a field, and directions in which it slides are pinned. That can leave one cell's modulus a fifth too high. The moduli are Voigt's averages, an upper bound. Neighbours are counted within 1.32 times the cation's usual distance to its three nearest anions, and their means are over the cations. The mean bond length averages each kind of bond's median. The formation energy is from the elements' crystals and molecules, whose runs had their own cutoff and k-meshes, with no correction. The electrons' responses are plain r²SCAN's. The spectrum is of independent electrons on a finer mesh, with the empty bands raised by HSE06's shift. Tauc's line is fitted where α is 30,000 to 200,000 per cm, and no gap is given where it ends well below the cells' lowest transitions. The index is at 633 nm, from ε∞ in a finite field, with that spectrum's dispersion.", "check_against_measurements": {"summary": "Against measurements on dense films and bulk glasses of oxides and oxynitrides, this method's mean error, and its root-mean-square error in a change, were: density 1% low and 5% (45 cases); Young's modulus 18% low and 21% (29 cases); index 1% high and 3% (34 cases); dielectric constant κ 3% low and 37% (76 cases); Tauc gap 13% low and 23% (31 cases, and 1 with no value). Over amorphous materials of all sorts, they were 1% high and 2% for 50 bond lengths, and 1% high and 13% for 53 coordination numbers. No formation energy or thermal conductivity was compared.", "properties": {"density": {"bar": "met", "least_change_taken_as_resolved": "12%"}, "Young's modulus": {"bar": "missed, with an error in a change of 21% (23% among films), against a bar of 11% and 64% for predicting no change", "least_change_taken_as_resolved": "26%"}, "refractive index": {"bar": "missed, with an error in a change of 4.1% among films, against a bar of 3.5% and 19% for predicting no change", "least_change_taken_as_resolved": "7%"}, "dielectric constant κ": {"bar": "missed, with an error in a change of 37% (45% among films), against a bar of 15% and 90% for predicting no change", "least_change_taken_as_resolved": "57%"}, "Tauc gap": {"bar": "missed, with an error in a change of 23%, against a bar of 9% and 39% for predicting no change", "least_change_taken_as_resolved": "26%"}, "mean bond length": {"bar": "missed, with an error in a change of 2.7% among films, against a bar of 2% and 22% for predicting no change", "least_change_taken_as_resolved": "4%"}, "mean coordination number": {"bar": "missed, with an error in a change of 13% (15% among films), against a bar of 10% and 69% for predicting no change", "least_change_taken_as_resolved": "17%"}}}, "known_limit": "In the comparison with measurements, five of nine films with much La or Zr had a calculated κ of 1.6 to 1.8 times the measured one, though two of LaLuO₃ had a third too little. So a rise in κ that comes from adding either may not be real.", "density_g_per_cm3": {"mean": 5.988, "standard_error": 0.035, "cells": 6}, "youngs_modulus_gpa": {"mean": 76.472, "standard_error": 3.09, "cells": 5}, "refractive_index": {"mean": 2.326, "standard_error": 0.006, "cells": 4}, "static_dielectric_constant": {"mean": 27.935, "standard_error": 0.9, "cells": 4}, "tauc_gap_ev": {"mean": 3.222, "standard_error": 0.107, "cells": 4}, "mean_coordination": {"mean": 5.85, "standard_error": 0.064, "cells": 6}, "mean_bond_length_angstrom": {"mean": 2.383, "standard_error": 0.004, "cells": 6}, "formation_energy_ev_per_atom": {"mean": -2.966, "standard_error": 0.007, "cells": 6}, "reuss_lower_bound_on_youngs_modulus_gpa": 65.515, "neighbours": {"La": {"N": {"number": 1.709, "median_distance_angstrom": 2.525}, "O": {"number": 4.423, "median_distance_angstrom": 2.46}}, "N": {"La": {"number": 2.743, "median_distance_angstrom": 2.525}, "Zr": {"number": 1.541, "median_distance_angstrom": 2.096}}, "O": {"La": {"number": 3.185, "median_distance_angstrom": 2.46}, "Zr": {"number": 0.84, "median_distance_angstrom": 2.117}}, "Zr": {"N": {"number": 2.333, "median_distance_angstrom": 2.096}, "O": {"number": 2.833, "median_distance_angstrom": 2.117}}}, "spectrum": {"note": "Near and below the gap it includes the defect states that so fast a quench leaves.", "photon_energy_ev": [2.2, 2.7, 3.2, 3.7, 4.2, 4.7, 5.2, 5.7, 6.2], "epsilon_2": [0.0, 0.0, 0.043, 0.492, 1.604, 3.006, 3.998, 4.644, 4.851]}, "notes_on_the_results": {"remarks": ["1 of the 6 melts showed Bragg peaks at first, and ended amorphous only when cooled again, faster.", "Cell 2 gave no elastic constants. They came out unstable, which this method's noise can cause.", "HSE06's highest filled and lowest empty levels at Γ, which may be a defect's, lie 3.01, 3.40, 3.03, 3.04 eV apart in the cells. It puts the six levels on each side of the gap 0.79 eV further apart, on average, than r²SCAN does.", "Tauc's line is fitted to the cells' mean r²SCAN spectrum of independent electrons, raised by that much, where α is 30,000 to 200,000 cm⁻¹. α first reaches 10,000 cm⁻¹ at 3.40 eV and 100,000 cm⁻¹ at 4.10 eV.", "The cells' own indices are 2.320, 2.322, 2.316, 2.344, and those cells' mean density is 5.961 g/cm³."]}, "run_times": ["melt and quench on the learned potential PET-MAD-S 1.6 (with VASP's single points, to correct its pressure), 6 runs (97 to 104 atoms): 4,704 to 13,498 s each on 4 vCPUs (AMD EPYC, Intel Xeon).", "r²SCAN+rVV10 relaxation in VASP, 6 runs (97 to 104 atoms): 1,159 to 6,214 s each on 16 vCPUs (AMD EPYC, Intel Xeon).", "r²SCAN response to a field in VASP, 4 runs (97 to 104 atoms): 4,698 to 8,939 s each on 16 vCPUs (AMD EPYC).", "r²SCAN+rVV10 force constants in VASP, 4 runs (97 to 104 atoms): 1,367 to 3,617 s each on 16 vCPUs (AMD EPYC, Intel Xeon).", "r²SCAN+rVV10 elastic constants in VASP, 5 runs (97 to 104 atoms): 1,809 to 4,937 s each on 16 vCPUs (AMD EPYC, Intel Xeon).", "HSE06 levels in VASP, 4 runs (97 to 104 atoms): 457 to 1,653 s each on 16 vCPUs (AMD EPYC, Intel Xeon).", "r²SCAN optical spectrum in VASP, 4 runs (97 to 104 atoms): 1,153 to 3,644 s each on 16 vCPUs (AMD EPYC, Intel Xeon).", "r²SCAN+rVV10 elastic constants in VASP, with no result: 3,368 s on 16 vCPUs (AMD EPYC)."]}